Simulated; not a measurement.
{"formula": "IrPd2Zn5", "space_group": "I4/mmm", "property": "plasma frequency and Fermi velocity", "method": {"name": "r²SCAN", "program": "The DFT code and BoltzTraP2 26.3.1", "known_error": "In our tests on 28 metals, its plasma frequencies missed the measured ones by 13% in the median and were mostly too high, most of all in the magnets Fe and FeSn, at 1.7 and 2.6 times the measured."}, "notes": ["BoltzTraP2 interpolated the bands from 180 irreducible k-points. The sums over the Fermi surface are at 300 K, without spin–orbit coupling. The plasma frequency is Drude's, unscreened. All electrons are taken to have one mean free path λ, which isn't calculated. Correlations that make electrons heavier are left out."], "values": {"plasma_frequency_eV": 5.45, "rms_fermi_velocity_1e5_m_per_s": 7.97, "resistivity_times_mean_free_path_1e-16_ohm_m2": 13.7, "lowest_plasma_frequency_eV": 5.16, "highest_plasma_frequency_eV": 5.6, "resistivity_times_mean_free_path_along_best_axis_1e-16_ohm_m2": 13.3, "resistivity_times_mean_free_path_along_worst_axis_1e-16_ohm_m2": 14.8}, "structure": {"cell": {"a": 3.897, "c": 14.551}, "sites": [["Ir", "2a", 0, 0, 0], ["Pd", "4e", 0, 0, 0.2464], ["Zn", "2b", 0, 0, 0.5], ["Zn", "8g", 0, 0.5, 0.1268]], "relaxed_in": "r²SCAN", "starting_structure": "a calculated one from the Alexandria database"}, "ground_state": {"method": "r²SCAN", "program": "dft", "energy_above_hull_meV_per_atom": 42, "magnetic_order": "none"}, "notes_on_the_results": {"notes": ["The plasma frequency is 5.60 eV in the ab plane and 5.16 along c, with a root mean square of 5.45. On their own k-mesh, these sums have 0.25 states per eV and atom at the Fermi level.", "The resistivity times λ is 13.3 × 10⁻¹⁶ Ω m² in the ab plane and 14.8 along c, with a harmonic mean of 13.7."]}, "run_times": {"this_property": ["r²SCAN single point with band energies, 2 runs (8 atoms, 400 k-points): 15 s (bands at 87 k-points) and 23 s (bands at 180 k-points) on 4 vCPUs (AMD EPYC).", "r²SCAN single point with band energies (8 atoms, 400 k-points, bands at 320 k-points): 15 s on 16 vCPUs (AMD EPYC).", "BoltzTraP2, band interpolation and Boltzmann transport, 2 runs (8 atoms, 5 bands): 12 s (87 irreducible k-points) and 14 s (180 irreducible k-points) on 4 vCPUs (Intel Xeon).", "Together these used 8.3 vCPU-minutes."]}}